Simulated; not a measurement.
{"material": "amorphous SiO₂/largely crystalline HfO₂ with an oxide layer of 50% Ta and 50% Tl", "family": "dipole layers between amorphous silica and largely crystalline hafnia", "design": {"dopant": "Tl", "codopant": "Ta", "share": 50}, "added_cations_1e14_per_cm2": {"Ta": 3.63, "Tl": 3.63}, "method": "Learned potentials made this structure. NEP89 quenched the two films, and PET-MAD relaxed them, and then, with every mass set to 25 u, melted the middle of the stack at 5000 K, held it at 3200 K for 4.5 ps, cooled it to 1400 K in 9 ps and then to 100 K, and relaxed it. r²SCAN at 500 eV (PAW, Γ point, dipole correction) then relaxed it for up to 12 steps, towards 0.12 eV/Å. Atoms tagged 0 stayed where the potentials put them, and those tagged 2 moved as one body. The undoped stacks' and crystalline oxides' values were calculated beforehand in the DFT code, with the same PAW files. A threshold shift is the vacuum step of a blank, which is the same stack with a layer of HfO₂, less this stack's.", "check_against_measurements": "This method missed its check: for six elements, differences between mean shifts were 0.32 V off, where 0.25 was allowed and predicting no change gives 0.44. That supports a large change's direction, and not its size. The other quantities are unchecked. No measured shift was compared for Tl.", "limits": "There is no silicon channel, gate metal or fixed charge, and the layer was put at the interface by hand. The potentials have no explicit long-range electrostatics. PET-MAD's energies favour large dipoles more than r²SCAN's do, so it probably exaggerates differences between layers. The slab's free faces can set its gap. The melt's height is fixed by an assumed volume for each oxide, which the added thickness mostly repeats.", "note": "This is one small glass. Its step scatters from glass to glass by 0.6 to 1.2 V, depending on the layer, so only the mean of many is a prediction. A state's shares are as the DFT code divides it among the atoms, and another division would give other shares.", "zero_of_the_shifts": "The blank only adds HfO₂ to HfO₂, which should shift nothing, yet its vacuum step lies 0.26 ± 0.05 V from that of the stack with no layer, for an unknown cause. So the zero of these shifts is unsure by about that much, and those from the blank were mostly more negative than the measured ones.", "threshold_shift_of_all_cells_V": {"mean": -0.627, "standard_error": 0.073, "cells": 128, "mean_from_the_stack_with_no_layer": -0.362}, "r2SCAN": {"vacuum_step_hafnia_less_silica_eV": -0.42, "slab_gap_eV": 3.973, "highest_filled_state_shares": {"O": 0.93, "Si": 0.0, "Hf": 0.05, "Tl": 0.01, "Ta": 0.0}, "lowest_empty_state_shares": {"O": 0.36, "Si": 0.01, "Hf": 0.14, "Tl": 0.07, "Ta": 0.41}, "threshold_shift_V": -0.606, "largest_force_left_eV_per_angstrom": 0.098, "dopants": {"Ta": {"effective_coordination_number": 5.55, "oxygen_bond_angstrom": 1.982, "share_of_its_oxygens_on_Si": 0.16, "share_of_its_oxygens_on_Hf": 0.68}, "Tl": {"effective_coordination_number": 5.15, "oxygen_bond_angstrom": 2.792, "share_of_its_oxygens_on_Si": 0.42, "share_of_its_oxygens_on_Hf": 0.63}}, "Si_O_Si_bridges": 42, "oxygens_on_one_Si": 11, "O_O_bonds": 0}, "structure_from_the_learned_potentials": {"cell_angstrom": [10.5, 10.5, 29.0], "elements": "O Si O Si O O O O O O Si O Si O O O O Si O Si O O O Si O O Si O O O O Si Si Si O O Si O Si O O O O O O O Si Si Si O Si O Si Si O Si O O O O Si O Si Si O O O O O O Si O O Hf O O O O O O O Hf O O Hf O O Hf Hf Hf Hf O O O O O Hf O O O O O Hf O Hf Hf Hf O Hf O Hf Hf O O O Hf O Hf Hf O O O O Hf O O O O O O Hf O O Hf O O Hf O O Hf Hf O O O O Tl O O O O Ta Ta O O Tl O Ta Tl Tl O O O O Ta", "tags": "10001100010110110101101110011001111100011100111000100111100001000000010011211212221112221112221121211221212112211211211221221222211222112112221111111111111111111111", "positions_angstrom": [[0.587, 4.528, 12.26], [8.499, 0.38, 6.232], [6.005, 5.307, 7.824], [9.253, 5.872, 6.767], [5.565, 1.296, 11.507], [6.609, 3.486, 9.964], [2.183, 1.842, 8.013], [8.112, 10.235, 7.675], [0.698, 2.908, 6.092], [6.216, 8.956, 9.013], [9.8, 2.844, 6.939], [10.264, 6.277, 10.342], [0.996, 1.966, 9.12], [5.594, 0.103, 7.206], [2.918, 1.873, 14.232], [9.359, 10.339, 11.952], [1.512, 9.627, 7.681], [6.334, 8.058, 10.338], [10.091, 1.973, 8.276], [9.28, 7.376, 9.603], [4.188, 4.13, 9.397], [7.318, 10.379, 5.22], [6.952, 1.018, 9.447], [2.911, 4.017, 10.385], [6.06, 9.044, 11.568], [7.854, 5.862, 5.934], [1.434, 7.113, 5.918], [1.33, 9.442, 11.756], [2.848, 8.183, 9.621], [1.994, 0.681, 5.652], [9.397, 4.352, 7.306], [1.971, 8.355, 12.745], [0.041, 9.992, 10.928], [1.771, 4.345, 19.102], [0.977, 7.046, 12.608], [5.105, 6.926, 10.34], [5.011, 2.874, 6.017], [5.503, 6.865, 5.717], [4.252, 7.87, 5.724], [7.799, 7.342, 10.323], [3.366, 7.749, 12.126], [10.494, 1.824, 13.216], [9.069, 6.907, 8.03], [4.816, 9.271, 5.009], [9.99, 8.829, 9.864], [2.475, 5.749, 10.657], [6.799, 2.014, 10.693], [2.5, 8.381, 8.073], [2.096, 2.129, 6.408], [8.59, 2.023, 6.21], [3.537, 7.155, 10.656], [5.71, 4.23, 5.436], [5.738, 3.947, 8.7], [0.812, 5.881, 11.499], [8.012, 2.216, 11.708], [5.737, 10.404, 12.426], [1.514, 3.379, 9.803], [1.685, 7.072, 7.537], [0.053, 6.23, 5.799], [9.991, 10.393, 5.926], [1.025, 9.971, 6.151], [3.092, 3.443, 11.854], [6.66, 10.376, 8.387], [6.28, 5.552, 6.223], [3.852, 8.416, 7.191], [5.303, 1.534, 5.135], [3.381, 3.003, 5.983], [5.571, 2.79, 7.562], [1.128, 8.597, 5.323], [8.033, 10.39, 20.374], [5.718, 0.02, 5.582], [2.946, 6.941, 5.232], [7.283, 3.569, 17.33], [6.684, 1.263, 19.649], [6.434, 9.177, 22.172], [7.749, 7.41, 16.064], [9.371, 5.876, 17.913], [6.431, 3.93, 22.173], [7.869, 2.703, 14.373], [8.184, 3.604, 23.984], [8.184, 8.855, 23.984], [4.682, 5.044, 22.466], [2.384, 2.994, 19.69], [0.106, 8.292, 16.556], [9.841, 0.647, 19.834], [9.932, 9.178, 22.168], [1.19, 1.162, 23.931], [8.182, 10.293, 22.458], [1.574, 2.966, 13.29], [3.065, 6.68, 19.869], [8.923, 3.99, 18.406], [9.936, 1.203, 21.977], [4.684, 1.162, 23.931], [2.93, 3.931, 22.174], [4.604, 5.329, 20.446], [3.156, 2.957, 16.964], [4.684, 10.292, 22.459], [1.478, 0.419, 16.022], [1.181, 3.602, 23.991], [0.326, 1.115, 18.143], [4.38, 10.051, 16.375], [6.433, 6.454, 21.982], [2.932, 7.708, 23.563], [7.85, 5.118, 20.139], [2.932, 2.455, 23.558], [6.096, 6.469, 16.756], [9.933, 2.457, 23.559], [9.861, 9.288, 18.809], [1.164, 2.364, 16.624], [1.178, 8.855, 23.985], [1.183, 5.042, 22.466], [1.043, 9.694, 17.688], [4.428, 10.212, 13.283], [2.935, 1.208, 21.971], [1.285, 0.17, 20.386], [4.268, 9.169, 18.183], [4.678, 3.602, 23.987], [8.984, 7.733, 17.645], [3.245, 0.002, 14.872], [9.936, 3.927, 22.172], [8.176, 1.165, 23.928], [1.02, 3.67, 15.074], [1.189, 6.414, 23.935], [1.182, 10.294, 22.458], [2.429, 8.225, 18.581], [2.937, 6.458, 21.979], [2.931, 9.182, 22.176], [9.932, 6.454, 21.981], [8.185, 6.414, 23.937], [4.796, 7.736, 19.729], [3.082, 1.223, 19.887], [6.431, 1.204, 21.972], [4.684, 8.852, 23.984], [6.434, 7.706, 23.563], [8.737, 0.516, 15.201], [2.862, 0.155, 18.274], [9.933, 7.71, 23.56], [7.071, 7.41, 18.58], [4.586, 7.586, 16.935], [6.431, 2.457, 23.556], [8.185, 5.044, 22.464], [4.683, 6.411, 23.941], [9.445, 2.727, 16.691], [2.834, 5.342, 18.36], [8.561, 2.339, 19.631], [5.304, 3.362, 13.591], [1.343, 5.348, 20.313], [4.854, 0.062, 20.062], [0.567, 3.839, 18.148], [7.054, 0.143, 13.308], [7.765, 1.845, 16.228], [8.678, 1.244, 13.291], [2.177, 8.852, 14.232], [5.139, 2.452, 18.928], [2.24, 6.384, 15.976], [5.736, 2.146, 16.011], [6.286, 6.195, 19.868], [9.186, 8.462, 14.241], [9.294, 4.812, 14.657], [5.744, 5.204, 18.314], [5.174, 4.89, 15.891], [7.264, 0.758, 17.778], [0.734, 0.788, 10.183], [4.986, 3.404, 17.192]]}, "structure_after_r2SCAN": {"cell_angstrom": [10.5, 10.5, 29.0], "elements": "O Si O Si O O O O O O Si O Si O O O O Si O Si O O O Si O O Si O O O O Si Si Si O O Si O Si O O O O O O O Si Si Si O Si O Si Si O Si O O O O Si O Si Si O O O O O O Si O O Hf O O O O O O O Hf O O Hf O O Hf Hf Hf Hf O O O O O Hf O O O O O Hf O Hf Hf Hf O Hf O Hf Hf O O O Hf O Hf Hf O O O O Hf O O O O O O Hf O O Hf O O Hf O O Hf Hf O O O O Tl O O O O Ta Ta O O Tl O Ta Tl Tl O O O O Ta", "tags": "10001100010110110101101110011001111100011100111000100111100001000000010011211212221112221112221121211221212112211211211221221222211222112112221111111111111111111111", "positions_angstrom": [[0.67, 4.541, 12.238], [8.499, 0.38, 6.232], [6.005, 5.307, 7.824], [9.253, 5.872, 6.767], [5.636, 1.289, 11.523], [6.602, 3.493, 9.966], [2.183, 1.842, 8.013], [8.112, 10.235, 7.675], [0.698, 2.908, 6.092], [6.232, 8.953, 9.009], [9.8, 2.844, 6.939], [10.315, 6.292, 10.33], [1.002, 1.991, 9.116], [5.594, 0.103, 7.206], [3.116, 1.907, 14.1], [9.407, 10.382, 11.896], [1.512, 9.627, 7.681], [6.391, 8.064, 10.336], [10.091, 1.973, 8.276], [9.324, 7.381, 9.596], [4.188, 4.166, 9.345], [7.318, 10.379, 5.22], [6.95, 1.035, 9.426], [2.931, 4.051, 10.352], [6.2, 9.056, 11.57], [7.854, 5.862, 5.934], [1.434, 7.113, 5.918], [1.382, 9.453, 11.704], [2.878, 8.192, 9.611], [1.994, 0.681, 5.652], [9.397, 4.352, 7.306], [2.026, 8.392, 12.719], [0.088, 10.004, 10.892], [1.978, 4.481, 19.07], [1.042, 7.072, 12.588], [5.152, 6.943, 10.345], [5.011, 2.874, 6.017], [5.503, 6.865, 5.717], [4.252, 7.87, 5.724], [7.847, 7.338, 10.311], [3.421, 7.775, 12.114], [10.63, 1.822, 13.166], [9.069, 6.907, 8.03], [4.816, 9.271, 5.009], [10.037, 8.836, 9.832], [2.511, 5.779, 10.638], [6.841, 2.023, 10.689], [2.5, 8.381, 8.073], [2.096, 2.129, 6.408], [8.59, 2.023, 6.21], [3.584, 7.177, 10.649], [5.71, 4.23, 5.436], [5.738, 3.947, 8.7], [0.866, 5.903, 11.49], [8.078, 2.243, 11.668], [5.86, 10.407, 12.436], [1.531, 3.412, 9.777], [1.685, 7.072, 7.537], [0.053, 6.23, 5.799], [9.991, 10.393, 5.926], [1.025, 9.971, 6.151], [3.174, 3.484, 11.805], [6.66, 10.376, 8.387], [6.28, 5.552, 6.223], [3.852, 8.416, 7.191], [5.303, 1.534, 5.135], [3.381, 3.003, 5.983], [5.571, 2.79, 7.562], [1.128, 8.597, 5.323], [8.234, 10.516, 20.339], [5.718, 0.02, 5.582], [2.946, 6.941, 5.232], [7.495, 3.715, 17.296], [6.904, 1.398, 19.626], [6.652, 9.31, 22.138], [7.971, 7.593, 16.046], [9.568, 5.995, 17.861], [6.649, 4.063, 22.139], [8.025, 2.796, 14.321], [8.402, 3.737, 23.95], [8.402, 8.988, 23.95], [4.9, 5.177, 22.432], [2.59, 3.127, 19.647], [0.343, 8.408, 16.554], [10.047, 0.763, 19.815], [10.15, 9.311, 22.134], [1.408, 1.294, 23.897], [8.4, 10.426, 22.424], [1.695, 2.976, 13.254], [3.29, 6.811, 19.848], [9.115, 4.124, 18.395], [10.154, 1.336, 21.943], [4.902, 1.294, 23.897], [3.148, 4.064, 22.14], [4.818, 5.459, 20.408], [3.368, 3.101, 16.917], [4.902, 10.425, 22.425], [1.668, 0.55, 16.016], [1.399, 3.735, 23.957], [0.513, 1.242, 18.128], [4.498, 10.126, 16.319], [6.651, 6.587, 21.948], [3.15, 7.841, 23.529], [8.058, 5.229, 20.094], [3.15, 2.588, 23.524], [6.334, 6.602, 16.718], [10.151, 2.59, 23.525], [10.076, 9.406, 18.799], [1.356, 2.48, 16.642], [1.396, 8.988, 23.951], [1.401, 5.175, 22.432], [1.26, 9.816, 17.689], [4.555, 10.145, 13.276], [3.153, 1.341, 21.937], [1.505, 0.29, 20.346], [4.476, 9.32, 18.159], [4.896, 3.735, 23.953], [9.212, 7.861, 17.622], [3.361, 0.061, 14.818], [10.154, 4.06, 22.138], [8.394, 1.298, 23.894], [1.217, 3.712, 15.028], [1.407, 6.547, 23.901], [1.4, 10.427, 22.424], [2.658, 8.363, 18.557], [3.155, 6.591, 21.945], [3.149, 9.315, 22.142], [10.15, 6.586, 21.947], [8.403, 6.546, 23.903], [5.02, 7.86, 19.692], [3.302, 1.36, 19.86], [6.649, 1.337, 21.938], [4.902, 8.984, 23.95], [6.652, 7.838, 23.529], [8.892, 0.62, 15.165], [3.07, 0.31, 18.249], [10.151, 7.843, 23.526], [7.303, 7.526, 18.556], [4.827, 7.701, 16.938], [6.649, 2.589, 23.522], [8.403, 5.176, 22.43], [4.901, 6.544, 23.907], [9.641, 2.847, 16.655], [3.035, 5.481, 18.324], [8.763, 2.465, 19.611], [5.449, 3.478, 13.602], [1.561, 5.476, 20.286], [5.068, 0.191, 20.018], [0.762, 3.975, 18.133], [7.164, 0.193, 13.321], [7.951, 1.977, 16.205], [8.789, 1.297, 13.265], [2.228, 8.942, 14.187], [5.354, 2.598, 18.905], [2.561, 6.498, 15.969], [5.929, 2.281, 16.008], [6.497, 6.327, 19.834], [9.415, 8.588, 14.259], [9.502, 4.908, 14.701], [5.942, 5.34, 18.274], [5.391, 5.031, 15.849], [7.459, 0.886, 17.749], [0.786, 0.795, 10.153], [5.188, 3.56, 17.177]]}, "run_times": ["melt and quench of 2 cells with the learned potential PET-MAD, 64 runs (164 atoms): 2,117 to 5,622 s each on 4 vCPUs (AMD EPYC, Intel Xeon).", "r²SCAN relaxation, 128 runs (164 atoms): 115 to 777 s each on 16 vCPUs (AMD EPYC, Intel Xeon).", "HSE06 single point, 4 runs (164 atoms): 643 to 810 s each on 16 vCPUs (AMD EPYC)."]}